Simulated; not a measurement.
{"formula": "NaBa4Sb3O12", "space_group": "Im-3m", "property": "the electronic and static permittivities, Born charges and optical vibrations at Γ", "method": {"name": "the dielectric response, starting from the crystal as relaxed in PBE+D3", "program": "our DFT code", "run_in": "PBE+D3", "as_run": ["Our DFT code calculated the response to a field and the vibrations at Γ by perturbation theory in PBE+D3, for the relaxed crystal."], "by_quantity": ["birefringence: PBE+D3, of the electrons alone, at long wavelengths; in size", "refractive index: PBE+D3, of the electrons alone, at long wavelengths"], "in_general": "Perturbation theory gives the electronic permittivity and, except in most magnets, the Born charges. Where it can't take the ground state's functional, another stands in. Harmonic vibrations give the ions' part. Against measurements, r²SCAN's electronic permittivity was typically 5% off (HSE06's 2%), at worst 31% high or 66% low, and the top frequency 3%. Across 120 crystals, r²SCAN's static permittivity was typically 4% off below 20, and 21% above. Our DFT code gives the electrons' response and force constants. A repeat uses VASP. Our own scripts take slopes where runs give only forces or Berry phases, impose symmetry and sum rules, find the modes, and apply Gonze and Lee's formulas."}, "notes": ["Our DFT code calculated the response to a field and the vibrations at Γ by perturbation theory in PBE+D3, for the relaxed crystal."], "structure": {"cell": {"a": 8.329}, "sites": [["Na", "2a", 0, 0, 0], ["Ba", "8c", 0.25, 0.25, 0.25], ["Sb", "6b", 0, 0.5, 0.5], ["O", "12d", 0.25, 0, 0.5], ["O", "12e", 0.2711, 0, 0]], "relaxed_in": "PBE+D3", "starting_structure": "a measured one from the Crystallography Open Database"}, "values": {"electronic_permittivity": 4.38, "static_permittivity": 26.8, "refractive_index": 2.093, "birefringence": 0, "lowest_optical_vibration_at_Γ_in_cm⁻¹": 58, "highest_vibration_at_Γ_without_the_longitudinal_shift_in_cm⁻¹": 720, "highest_vibration_at_Γ_with_the_longitudinal_shift_in_cm⁻¹": 743}, "notes_on_the_results": {"notes": ["Electronic permittivity ε∞, with the ions held: 4.38. Well below the gap and above the vibrations, the mean gives a refractive index of 2.093.", "Born charges in e, as means over directions: Na +1.25, Ba +2.78 (principal values +2.32, +3.00 and +3.00), Sb +4.85 (principal values +3.26, +5.64 and +5.64), O1 −2.46 (principal values −4.03, −1.68 and −1.68), O2 −2.02.", "Static permittivity, with the ions free and the cell held: 26.8. Of the 22.5 that the ions add to the mean, 8.90 comes from the vibration at 201 cm⁻¹ (kinetic energy 75% O and 24% Sb), 5.90 from that at 121 cm⁻¹ (58% Ba, 24% Sb and 17% O) and 3.33 from that at 88 cm⁻¹ (85% Ba). The polar vibrations' mean frequency, weighted by what each adds and taken over inverse squares, is 139 cm⁻¹.", "Optical vibrations at Γ, without the longitudinal shift, run from 58 to 720 cm⁻¹, and number 57. The lowest one's kinetic energy is 100% Ba, and the highest one's 84% O and 15% Sb. With the field that a long polar wave brings, the highest frequency in any direction is 743 cm⁻¹."]}, "run_times": {"this_calculation": ["Our DFT code, PBE+D3 DFPT Γ-point phonons, permittivity and Born charges with their ground state (20 atoms, 4×4×4 k-mesh, 6×6×6 k-mesh for the field's response in a reduced basis): 4.0 min on 16 vCPUs (Intel Xeon)."]}}